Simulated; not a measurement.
{"formula": "Mn3Ga4", "space_group": "C2/m", "property": "plasma frequency and Fermi velocity", "method": {"name": "r²SCAN", "program": "The DFT code and BoltzTraP2 26.3.1", "known_error": "In our tests on 28 metals, its plasma frequencies missed the measured ones by 13% in the median and were mostly too high, most of all in the magnets Fe and FeSn, at 1.7 and 2.6 times the measured."}, "notes": ["BoltzTraP2 interpolated the bands from 2067 irreducible k-points. The sums over the Fermi surface are at 300 K, without spin–orbit coupling. The plasma frequency is Drude's, unscreened. All electrons are taken to have one mean free path λ, which isn't calculated. Correlations that make electrons heavier are left out.", "These are the figures of the magnetic order that is given, and can change much with that order.", "The remaining notes are on the crystal's structure and ground state.", "r²SCAN can give a metal moments that are too large, or that the real one lacks, and can choose the wrong order.", "r²SCAN's large moments on Mn made several metals' volumes over 5% too large in our tests."], "caution": "The crystal's structure or ground state is in some doubt; see the notes after the results.", "structure": {"cell": {"a": 8.048, "b": 3.969, "c": 7.489, "beta": 114.64}, "sites": [["Mn", "2a", 0, 0, 0], ["Mn", "4i", 0.2845, 0, 0.7534], ["Ga", "4i", 0.0847, 0, 0.3839], ["Ga", "4i", 0.364, 0, 0.1387]], "relaxed_in": "r²SCAN", "starting_structure": "a calculated one from the Alexandria database"}, "values": {"plasma_frequency_eV": 3.15, "rms_fermi_velocity_1e5_m_per_s": 3.81, "resistivity_times_mean_free_path_1e-16_ohm_m2": 20.4, "lowest_plasma_frequency_eV": 2.22, "highest_plasma_frequency_eV": 3.57, "resistivity_times_mean_free_path_along_best_axis_1e-16_ohm_m2": 16.1, "resistivity_times_mean_free_path_along_worst_axis_1e-16_ohm_m2": 38.2}, "ground_state": {"method": "r²SCAN", "program": "dft", "energy_above_hull_meV_per_atom": 65, "magnetic_order": "antiferromagnetic", "kind_of_order_is_decided_in_this_method": false}, "notes_on_the_results": {"notes": ["The plasma frequency is 3.57 eV at 2° from [10−1], 3.48 along b and 2.22 at 6° from [101], with a root mean square of 3.15. On their own k-mesh, these sums have 0.41 states per eV and atom at the Fermi level.", "The resistivity times λ is 16.1 × 10⁻¹⁶ Ω m² at 3° from [10−1], 17.1 along b and 38.2 at 7° from [101], with a harmonic mean of 20.4.", "The remaining notes are on the crystal's structure and ground state.", "The crystal's relaxation began in space group R-3m with 7 atoms in the primitive cell, and didn't keep that symmetry.", "The magnetic order is undecided, since the lowest states are too close to rank with confidence.", "Against the structure on which the magnetic orders were first compared, the lowest one's relaxation strains the crystal by up to 8.5% and shifts atoms by up to 0.32 Å."]}, "run_times": {"this_property": ["r²SCAN single point with band energies, 11 runs (14 atoms, 432 k-points, spin-polarised): from 30 s (bands at 112 k-points) to 61 s (bands at 517 k-points) on 16 vCPUs (AMD EPYC), summing to 8.3 min.", "BoltzTraP2, band interpolation and Boltzmann transport, 4 runs (14 atoms, 16 bands): from 3 s (112 irreducible k-points) to 18 s (2,067 irreducible k-points) on 4 vCPUs (AMD EPYC), summing to 31 s.", "Together these used 2.2 vCPU-hours."]}}